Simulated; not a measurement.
{"formula": "C16H28Cl2N4NiO8", "space_group": "P-1", "property": "refractive index and optical absorption", "method": {"name": "r²SCAN+rVV10 by independent particles, moved to HSE06's gap, without excitons, local fields, phonons or spin–orbit coupling", "program": "dft"}, "notes": ["The onsets rest on HSE06's gap, which is too narrow in such crystals, and leave out excitons, which lower a real edge and so take back much of that error, or reverse it. In our two tests, that gap lay 0.3 and 0.4 eV above the measured edge of absorption.", "Coordinates of k are in the reciprocal axes of the conventional cell.", "The remaining notes are on the crystal's structure and ground state.", "In a crystal of molecules, the gap in r²SCAN+rVV10 was typically 35 to 45% narrower than by G₀W₀ in our tests."], "caution": "Some of these results are doubtful; see the notes after them.", "structure": {"cell": {"a": 6.68, "b": 8.779, "c": 9.732, "alpha": 99.14, "beta": 90.58, "gamma": 110.95}, "sites": [["N", "2i", 0.0123, 0.818, 0.8748], ["N", "2i", 0.1386, 0.9277, 0.1296], ["H", "2i", -0.1116, 0.3142, 0.4325], ["H", "2i", 0.0916, 1.0143, 0.6635], ["H", "2i", 0.0797, 0.4086, 0.0524], ["H", "2i", 0.1553, 0.428, 0.4041], ["H", "2i", 0.0573, 0.5622, 0.7009], ["H", "2i", 0.117, 0.1492, 0.4409], ["H", "2i", 0.1172, 0.8062, 0.3719], ["H", "2i", 0.1867, 0.6596, 0.896], ["H", "2i", 0.2109, 0.7224, 0.1563], ["H", "2i", 0.3112, 0.9867, 0.4719], ["H", "2i", 0.3931, 0.8692, 0.3359], ["H", "2i", 0.4162, 0.2367, 0.1808], ["H", "2i", 0.445, 0.8927, 0.7823], ["H", "2i", 0.5034, 0.7589, 0.6441], ["Ni", "1a", 0, 0, 0], ["C", "2i", -0.0041, 0.357, 0.3512], ["C", "2i", 0.0122, 0.2098, 0.2591], ["C", "2i", 0.0653, 0.7011, 0.9466], ["C", "2i", 0.0597, 0.0896, 0.3335], ["C", "2i", 0.1454, 0.7839, 0.0897], ["C", "2i", 0.2261, 0.0216, 0.2706], ["C", "2i", 0.2641, 0.9126, 0.3677], ["C", "2i", 0.437, 0.1612, 0.2547], ["O", "2i", 0.2565, 0.434, 0.8244], ["O", "2i", 0.3494, 0.2794, 0.6305], ["O", "2i", 0.3691, 0.2135, 0.8562], ["O", "2i", 0.3799, 0.5388, 0.199], ["Cl", "2i", 0.3989, 0.3473, 0.7786]], "relaxed_in": "r²SCAN+rVV10", "starting_structure": "a measured one from the Crystallography Open Database"}, "values": {"refractive_index_at_long_wavelengths": 1.62, "electronic_permittivity": 2.62, "refractive_index_at_589_nm": 1.63, "refractive_index_at_589_nm_by_polarisation": {"at 33° from a": 1.54, "at 37° from b": 1.65, "at 45° from c": 1.7}, "birefringence_at_long_wavelengths": 0.147, "birefringence_at_589_nm": 0.159, "abbe_number": 52, "onset_of_direct_absorption_at_1_per_μm_eV": 5.3, "onset_above_band_gap_eV": 0.45, "onset_of_direct_absorption_at_10_per_μm_eV": 5.66, "direct_absorption_at_589_nm_per_μm": 0, "efficiency_of_an_ideal_solar_cell_0.5_μm_thick_by_direct_absorption_percent": 0.0}, "ground_state": {"method": "r²SCAN+rVV10", "program": "dft", "energy_above_hull_meV_per_atom": 457, "magnetic_order": "none"}, "notes_on_the_results": {"notes": ["The shift to HSE06's gap, of 2.36 eV, is probably set by d or f levels. It would then be false for the other transitions, and this spectrum far from the real one.", "Every transition is moved up by 2.36 eV, which makes the least direct gap 4.86 eV, as in HSE06. That is also its band gap, to within 0.02 eV.", "The transition across r²SCAN+rVV10's least direct gap, at the zone-boundary point k = (0.5, −0.5, 0.5), is forbidden or nearly so: its Kane energy 2|p|²/m is under 0.01 eV. The first transition at that point whose mean Kane energy is 1 eV or more lies 2.56 eV higher.", "Direct absorption that is under 1 per μm, but can still matter in a thick piece, begins at the least direct gap of 4.86 eV.", "Some polarisation reaches 1 per μm at 5.28 eV, and each has done so by 5.78 eV. But they don't all reach it at once until 6.90 eV.", "Up to 12 eV, the mean ε₂, smoothed by 0.1 eV, has 7 peaks, of which the lowest in energy and the most prominent are 1.6 at 5.8 eV, 1.8 at 7.5 eV, 1.3 at 8.0 eV and 2.7 at 8.7 eV.", "If this gap lies between the filled and the empty d levels of Ni, HSE06 may overstate it, since in pyrite it sets such levels over 1 eV farther apart than GW does (Zhang and Jiang, 2021, Front. Chem. 9, 747972). The onsets would then be too high, and the index too low.", "The remaining notes are on the crystal's structure and ground state.", "Its volume ends 8% smaller than in the measured structure from which it began. The calculation leaves out thermal and zero-point expansion."], "on_the_method": {"known_error": "In our test on pyrite, in which so large a shift was set by d levels, this method put the edge of absorption over 1 eV too high."}}, "run_times": {"this_property": ["HSE06 single point with band energies (59 atoms, 24 k-points, bands at 4 k-points): 65 s on 32 vCPUs (Intel Xeon).", "r²SCAN+rVV10 single point with independent-particle optics (59 atoms, 48 k-points, 24-point k-mesh for the optics, 235 bands, k·p interpolation between the k-points): 88 s on 16 vCPUs (Intel Xeon).", "r²SCAN+rVV10 single point with independent-particle optics (59 atoms, 48 k-points, 1 k-point for the optics, 80 empty bands): 61 s on 16 vCPUs (Intel Xeon).", "Together these used 74 vCPU-minutes."]}}